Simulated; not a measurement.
{"material": "amorphous Si₅₅Al₃₁Zr₉B₅ oxynitride with 46% N", "family": "silicate glasses and oxynitrides", "design": {"base": "Si", "second": "Al", "second_percent": 31, "third": "Zr", "third_percent": 9, "fourth": "B", "fourth_percent": 5, "nitrogen": 46}, "nominal_atomic_percent": {"Al": 12.5, "B": 2.02, "N": 27.45, "O": 32.22, "Si": 22.18, "Zr": 3.63}, "method": "One cell of this glass, which learned potentials quenched from the melt and DFT then relaxed. One cell's values scatter about the glass's. Springs kept the hot anions from pairing. So fast a quench leaves more disorder than a real glass has, and the composition may really crystallise or unmix. VASP then calculated the cells in r²SCAN+rVV10 at one k-point, without spin. A cell counts as relaxed if no force is over 0.15 eV/Å. A learned potential proposes how the ions follow a strain or a field, and directions in which it slides are pinned. That can leave one cell's modulus a fifth too high. The moduli are Voigt's averages, an upper bound. Neighbours are counted within 1.32 times the cation's usual distance to its three nearest anions, and their means are over the cations. The mean bond length averages each kind of bond's median. The formation energy is from the elements' crystals and molecules, whose runs had their own cutoff and k-meshes, with no correction. The electrons' responses are plain r²SCAN's. The spectrum is of independent electrons on a finer mesh, with the empty bands raised by HSE06's shift. Tauc's line is fitted where α is 30,000 to 200,000 per cm, and no gap is given where it ends well below the cells' lowest transitions. The index is at 633 nm, from ε∞ in a finite field, with that spectrum's dispersion.", "check_against_measurements": {"summary": "Against measurements on dense films and bulk glasses of oxides and oxynitrides, this method's mean error, and its root-mean-square error in a change, were: density 1% low and 5% (45 cases); Young's modulus 18% low and 21% (29 cases); index 1% high and 3% (34 cases); dielectric constant κ 3% low and 37% (76 cases); Tauc gap 13% low and 23% (31 cases, and 1 with no value). Over amorphous materials of all sorts, they were 1% high and 2% for 50 bond lengths, and 1% high and 13% for 53 coordination numbers. No formation energy or thermal conductivity was compared.", "properties": {"density": {"bar": "met", "least_change_taken_as_resolved": "12%"}, "Young's modulus": {"bar": "missed, with an error in a change of 21% (23% among films), against a bar of 11% and 64% for predicting no change", "least_change_taken_as_resolved": "26%"}, "refractive index": {"bar": "missed, with an error in a change of 4.1% among films, against a bar of 3.5% and 19% for predicting no change", "least_change_taken_as_resolved": "7%"}, "dielectric constant κ": {"bar": "missed, with an error in a change of 37% (45% among films), against a bar of 15% and 90% for predicting no change", "least_change_taken_as_resolved": "45%"}, "Tauc gap": {"bar": "missed, with an error in a change of 23%, against a bar of 9% and 39% for predicting no change", "least_change_taken_as_resolved": "26%"}, "mean bond length": {"bar": "missed, with an error in a change of 2.7% among films, against a bar of 2% and 22% for predicting no change", "least_change_taken_as_resolved": "4%"}, "mean coordination number": {"bar": "missed, with an error in a change of 13% (15% among films), against a bar of 10% and 69% for predicting no change", "least_change_taken_as_resolved": "17%"}}}, "caution": "Some of these results are doubtful; see the notes after them.", "atoms_in_the_cell": {"Al": 12, "B": 2, "N": 28, "O": 33, "Si": 23, "Zr": 4}, "density_g_per_cm3": 3.194, "youngs_modulus_gpa": 166.276, "mean_coordination": 4.22, "mean_bond_length_angstrom": 1.783, "formation_energy_ev_per_atom": -2.134, "static_dielectric_constant": 8.389, "refractive_index": 1.886, "tauc_gap_ev": 3.527, "bulk_modulus_gpa": 113.781, "shear_modulus_gpa": 66.17, "electronic_dielectric_constant": 3.455, "hse06_gap_between_levels_at_gamma_ev": 3.848, "failures": [], "structure_from_the_learned_potential": {"cubic_cell_side_angstrom": 10.578, "positions_angstrom": {"Al": [[8.048, 0.99, 1.762], [0.247, 2.608, 8.673], [4.13, 7.859, 4.498], [10.392, 9.52, 1.119], [1.759, 4.811, 0.07], [4.802, 0.485, 7.722], [9.145, 1.995, 6.76], [9.704, 4.321, 0.443], [2.362, 6.03, 5.568], [3.828, 5.472, 8.417], [2.057, 1.365, 4.744], [3.885, 0.274, 0.005]], "B": [[2.83, 0.662, 2.337], [4.368, 7.479, 6.796]], "N": [[10.153, 3.458, 2.027], [7.325, 7.841, 7.414], [1.051, 9.431, 7.623], [4.869, 1.135, 9.416], [2.085, 2.783, 5.881], [4.576, 7.217, 8.24], [9.602, 6.439, 3.729], [6.075, 0.451, 4.364], [2.898, 1.325, 1.082], [3.748, 6.926, 1.288], [6.736, 8.946, 9.566], [2.994, 7.75, 6.15], [9.884, 3.856, 4.632], [4.999, 8.715, 3.2], [9.053, 8.464, 0.483], [0.743, 3.379, 10.218], [6.476, 7.439, 1.19], [5.321, 7.309, 5.756], [7.4, 4.588, 3.467], [6.546, 10.565, 7.17], [10.17, 9.124, 3.126], [1.639, 10.114, 5.059], [9.9, 8.257, 5.869], [0.543, 1.462, 3.596], [3.46, 1.083, 3.545], [8.051, 5.929, 5.888], [7.114, 9.974, 1.906], [7.566, 8.449, 4.46]], "O": [[9.073, 9.693, 8.106], [2.34, 4.787, 1.795], [2.818, 9.842, 9.467], [9.935, 6.739, 9.046], [5.711, 2.536, 2.564], [0.547, 0.022, 10.284], [4.469, 2.376, 7.322], [6.637, 6.076, 9.491], [10.377, 3.264, 7.057], [9.75, 0.61, 1.428], [1.787, 10.214, 2.34], [8.354, 1.776, 3.307], [6.626, 2.976, 8.657], [3.025, 6.609, 3.821], [3.618, 10.209, 6.839], [3.545, 4.888, 6.655], [8.725, 3.968, 9.666], [1.464, 1.409, 8.362], [6.33, 4.584, 0.998], [2.455, 5.938, 9.469], [7.646, 1.819, 0.281], [8.636, 5.903, 0.662], [0.313, 5.764, 0.734], [4.729, 2.887, 4.963], [4.744, 4.919, 2.993], [0.905, 8.066, 0.348], [7.615, 2.2, 5.991], [4.347, 9.208, 0.587], [4.259, 4.044, 9.294], [9.09, 1.809, 8.549], [9.737, 0.497, 6.09], [1.673, 4.771, 4.489], [0.811, 5.504, 6.528]], "Si": [[7.943, 2.591, 9.512], [10.11, 9.667, 6.82], [6.144, 4.139, 2.583], [8.545, 5.164, 4.423], [6.882, 0.823, 5.765], [3.507, 5.738, 2.447], [9.325, 8.106, 4.184], [7.416, 8.802, 0.65], [1.405, 10.492, 8.921], [5.055, 2.704, 8.909], [6.511, 9.51, 3.469], [9.749, 2.537, 3.45], [7.002, 5.958, 0.508], [6.26, 7.45, 8.735], [2.303, 9.363, 6.404], [9.921, 7.078, 0.063], [0.721, 3.935, 5.751], [3.672, 3.253, 6.15], [4.974, 1.75, 3.777], [7.028, 7.349, 5.773], [4.95, 8.08, 1.636], [7.484, 9.443, 8.088], [0.701, 10.243, 3.655]], "Zr": [[0.399, 5.161, 2.948], [0.845, 1.759, 1.106], [2.786, 7.881, 10.274], [9.62, 6.616, 7.094]]}}, "structure_relaxed_by_dft": {"cubic_cell_side_angstrom": 10.578, "positions_angstrom": {"Al": [[8.046, 0.99, 1.763], [0.257, 2.611, 8.673], [4.118, 7.865, 4.503], [10.408, 9.51, 1.122], [1.764, 4.814, 0.083], [4.807, 0.476, 7.725], [9.145, 1.992, 6.762], [9.713, 4.322, 0.434], [2.346, 6.039, 5.574], [3.831, 5.47, 8.429], [2.061, 1.365, 4.749], [3.892, 0.276, 0.005]], "B": [[2.836, 0.659, 2.334], [4.366, 7.478, 6.799]], "N": [[10.154, 3.453, 2.025], [7.324, 7.84, 7.413], [1.052, 9.435, 7.621], [4.877, 1.134, 9.416], [2.089, 2.792, 5.879], [4.572, 7.22, 8.247], [9.603, 6.439, 3.735], [6.08, 0.453, 4.363], [2.901, 1.332, 1.084], [3.753, 6.927, 1.285], [6.75, 8.945, 9.57], [2.982, 7.749, 6.157], [9.883, 3.861, 4.631], [4.999, 8.716, 3.207], [9.056, 8.461, 0.495], [0.744, 3.383, 10.224], [6.479, 7.437, 1.194], [5.313, 7.319, 5.754], [7.408, 4.581, 3.449], [6.552, 10.57, 7.168], [10.173, 9.115, 3.13], [1.634, 10.117, 5.056], [9.909, 8.249, 5.871], [0.539, 1.467, 3.601], [3.461, 1.07, 3.548], [8.035, 5.93, 5.881], [7.112, 9.976, 1.911], [7.568, 8.456, 4.465]], "O": [[9.078, 9.682, 8.106], [2.33, 4.792, 1.812], [2.831, 9.844, 9.457], [9.947, 6.734, 9.047], [5.707, 2.53, 2.56], [0.555, 0.02, 10.282], [4.478, 2.373, 7.319], [6.641, 6.078, 9.491], [10.384, 3.257, 7.05], [9.744, 0.593, 1.435], [1.758, 10.232, 2.328], [8.357, 1.771, 3.305], [6.633, 2.984, 8.652], [3.025, 6.612, 3.823], [3.623, 10.216, 6.828], [3.553, 4.891, 6.659], [8.736, 3.981, 9.652], [1.47, 1.411, 8.353], [6.32, 4.578, 0.992], [2.455, 5.941, 9.478], [7.66, 1.836, 0.286], [8.638, 5.895, 0.667], [0.316, 5.767, 0.742], [4.732, 2.888, 4.96], [4.742, 4.916, 2.995], [0.915, 8.069, 0.339], [7.622, 2.212, 5.989], [4.346, 9.214, 0.595], [4.265, 4.043, 9.304], [9.098, 1.809, 8.552], [9.716, 0.489, 6.088], [1.66, 4.78, 4.49], [0.805, 5.508, 6.537]], "Si": [[7.949, 2.6, 9.507], [10.113, 9.66, 6.817], [6.137, 4.131, 2.578], [8.536, 5.164, 4.422], [6.896, 0.827, 5.762], [3.507, 5.743, 2.452], [9.322, 8.106, 4.193], [7.418, 8.804, 0.656], [1.411, 10.493, 8.914], [5.061, 2.701, 8.909], [6.513, 9.509, 3.476], [9.749, 2.541, 3.45], [6.999, 5.954, 0.512], [6.26, 7.455, 8.738], [2.303, 9.368, 6.399], [9.919, 7.079, 0.066], [0.722, 3.938, 5.75], [3.681, 3.257, 6.152], [4.974, 1.745, 3.78], [7.017, 7.349, 5.768], [4.953, 8.083, 1.645], [7.485, 9.446, 8.089], [0.686, 10.248, 3.659]], "Zr": [[0.393, 5.164, 2.941], [0.837, 1.736, 1.11], [2.802, 7.89, 10.263], [9.601, 6.615, 7.098]]}}, "notes_on_the_results": {"known_limit": "Over the 6 cells of amorphous Si₅₅Al₃₁Zr₉B₅ oxynitride with 46% N, 2 of the 12 B atoms have only two neighbours. The learned potential's fast quench often leaves such atoms, so boron's coordination here, and the properties that depend on it, needn't be a real glass's."}, "run_times": ["melt and quench on the learned potential PET-MAD-S 1.6 (with VASP's single points, to correct its pressure), 6 runs (99 to 104 atoms): 5,063 to 6,359 s each on 4 vCPUs (AMD EPYC).", "r²SCAN+rVV10 relaxation in VASP, 6 runs (99 to 104 atoms): 227 to 401 s each on 16 vCPUs (AMD EPYC, Intel Xeon).", "r²SCAN response to a field in VASP, 4 runs (99 to 104 atoms): 721 to 1,090 s each on 16 vCPUs (AMD EPYC, Intel Xeon).", "r²SCAN+rVV10 force constants in VASP, 4 runs (99 to 104 atoms): 433 to 646 s each on 16 vCPUs (AMD EPYC).", "r²SCAN+rVV10 elastic constants in VASP, 6 runs (99 to 104 atoms): 557 to 1,049 s each on 16 vCPUs (AMD EPYC, Intel Xeon).", "HSE06 levels in VASP, 4 runs (99 to 104 atoms): 99 to 155 s each on 16 vCPUs (AMD EPYC, Intel Xeon).", "r²SCAN optical spectrum in VASP, 4 runs (99 to 104 atoms): 427 to 530 s each on 16 vCPUs (AMD EPYC, Intel Xeon)."]}